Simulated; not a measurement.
{"material": "amorphous As₄₉Se₅₁", "family": "selector and phase-change alloys", "design": {"base": "Se", "second": "As", "second_percent": 49, "third": null, "third_percent": 0, "fourth": null, "fourth_percent": 0}, "nominal_atomic_percent": {"As": 49.0, "Se": 51.0}, "method": "A learned potential (a NEP) cooled 6 melts of about 100 atoms (starting temperature 1200 K) at 0.7 K/ps, under 0.3 GPa, and another, PET-MAD, annealed them. r²SCAN+rVV10 then relaxed each glass's atoms and volume at 0 K. The melts were cooled under a load, which was chosen to bring six trial glasses near their measured densities. So fast a quench leaves more disorder than a real glass has, and the composition may really crystallise or unmix. The cells were relaxed in r²SCAN+rVV10 at one k-point, without spin, first by VASP and then more tightly by our DFT code, which moved a cell's atoms by up to 1.43 Å. The density, the neighbours, the spectrum and HSE06's levels are our DFT code's, of the cells as it left them. The moduli, the formation energy and any dielectric constant are VASP's, of the cells as VASP had left them. A cell counts as relaxed if no force is over 0.15 eV/Å. A learned potential proposes how the ions follow a strain or a field, and directions in which it slides are pinned. That can leave one cell's modulus a fifth too high. The moduli are Voigt's averages, an upper bound. Neighbours are counted within 0.4 Å of the sum of their covalent radii but not across four-membered rings, and their means are over the atoms. The mean bond length averages each kind of bond's median. The formation energy is from the elements' crystals and molecules, whose runs had their own cutoff and k-meshes, with no correction. The electrons' responses are plain r²SCAN's. The spectrum is our DFT code's, of independent electrons on a 2×2×2 mesh, with the empty bands raised by HSE06's shift. Tauc's line is fitted where α is 100,000 to 400,000 per cm. The index is at 1550 nm, from that spectrum alone. The index leaves out the defects' absorption, below the Tauc gap or under 0.25 eV in r²SCAN. From that cut up to the foot of the range of Tauc's fit, or to 0.2 eV above the cut if that is higher, ε₂ is capped by a curve of Tauc's form, (1 − cut/E)², which is scaled to meet the spectrum there, so that ε₂ falls to zero with no step. That shape is a choice. The index's standard error holds the cut and the cap still. A nearly gapless cell's index can be a fifth from the others'. In plain r²SCAN the mean gap of the cells is 1.01 eV at Γ, but 0.91 eV on the spectrum's mesh, so a gap at Γ can overstate a cell's band gap.", "check_against_measurements": {"summary": "Against measurements on chalcogenide films and glasses, this method's mean error, and its root-mean-square error in a change, were: density 3% low and 4% (32 cases, and 1 with no value); Young's modulus 14% low and 20% (32 cases); index 7% high and 11% (18 cases); dielectric constant κ 4% high and 24% (8 cases, and 2 with no value); Tauc gap 22% low and 29% (27 cases). Over amorphous materials of all sorts, they were 1% high and 2% for 50 bond lengths, and 1% high and 13% for 53 coordination numbers. Between like materials the Tauc gap did no better than predicting no change. There were too few cases to judge dielectric constant κ. No formation energy or thermal conductivity was compared. The check didn't have the cap on the spectrum, or our DFT code's relaxation, spectra and levels, so the errors with those are untested.", "properties": {"density": {"bar": "met", "least_change_taken_as_resolved": "10%"}, "Young's modulus": {"bar": "missed, with an error in a change of 20%, against a bar of 13% and 44% for predicting no change", "least_change_taken_as_resolved": "22%"}, "refractive index": {"bar": "missed, with an error in a change of 11%, against a bar of 3.5% and 22% for predicting no change", "least_change_taken_as_resolved": "13%"}, "mean bond length": {"bar": "missed, with an error in a change of 2.7% among films, against a bar of 2% and 22% for predicting no change", "least_change_taken_as_resolved": "4%"}, "mean coordination number": {"bar": "missed, with an error in a change of 13% (15% among films), against a bar of 10% and 69% for predicting no change", "least_change_taken_as_resolved": "17%"}}, "failed": {"Tauc gap, between like materials": "an error in a change of 29%, against a bar of 9% and 24% for predicting no change"}}, "density_g_per_cm3": {"mean": 4.474, "standard_error": 0.016, "cells": 6}, "youngs_modulus_gpa": null, "refractive_index": {"mean": 2.95, "standard_error": 0.013, "cells": 6}, "static_dielectric_constant": {"mean": 11.989, "standard_error": 0.284, "cells": 4}, "tauc_gap_ev": {"mean": 1.41, "standard_error": 0.021, "cells": 6}, "mean_coordination": {"mean": 2.487, "standard_error": 0.003, "cells": 6}, "mean_bond_length_angstrom": {"mean": 2.437, "standard_error": 0.001, "cells": 6}, "formation_energy_ev_per_atom": {"mean": -0.018, "standard_error": 0.004, "cells": 6}, "reuss_lower_bound_on_youngs_modulus_gpa": null, "neighbours": {"As": {"As": {"number": 0.952, "median_distance_angstrom": 2.505}, "Se": {"number": 2.054, "median_distance_angstrom": 2.421}}, "Se": {"As": {"number": 1.974, "median_distance_angstrom": 2.421}}}, "spectrum": {"note": "Near and below the gap it includes the defect states that so fast a quench leaves. There one cell's transition can dominate, and so coarse a mesh can exaggerate it.", "photon_energy_ev": [0.4, 0.9, 1.4, 1.9, 2.4, 2.9, 3.4, 3.9, 4.4], "epsilon_2": [0.0, 0.062, 0.246, 2.091, 5.051, 7.677, 9.309, 10.167, 10.627]}, "each_cells_hse06_gap_between_levels_at_gamma_ev": [1.632, 1.56, 1.047, 0.818, 1.72, 1.641], "hse06_shift_of_the_spectrum_ev": 0.451, "each_cells_refractive_index": [2.97, 2.945, 2.963, 2.956, 2.887, 2.977], "notes_on_the_results": {"why_null": "Values of youngs_modulus_gpa and reuss_lower_bound_on_youngs_modulus_gpa that aren't known to be sound are left out.", "remarks": ["HSE06's highest filled and lowest empty levels at Γ may be a defect's.", "HSE06's shift is how much further apart it puts the six levels on each side of the gap, on average, than r²SCAN does.", "Tauc's line is fitted to the cells' mean r²SCAN spectrum of independent electrons, raised by HSE06's shift, where α is 100,000 to 400,000 cm⁻¹.", "The cells that have a spectrum have a mean density of 4.474 g/cm³.", "The index depends on the place and the shape of its cut. With a linear ramp from 0.2 eV below the cut to 0.2 eV above it, in place of the cap, it would be 2.961."]}, "run_times": ["melt and quench on a learned NEP in LAMMPS, and an anneal on PET-MAD-S 1.6, 6 runs (98 to 102 atoms): 690 to 1,155 s each on 4 vCPUs (AMD EPYC).", "r²SCAN+rVV10 relaxation in our DFT code, 6 runs (98 to 102 atoms): 102 to 313 s each on 8 vCPUs (AMD EPYC, Intel Xeon).", "r²SCAN optical spectrum and HSE06 levels in our DFT code, 6 runs (98 to 102 atoms): 158 to 314 s each on 16 vCPUs (AMD EPYC, Intel Xeon)."]}